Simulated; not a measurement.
{"formula": "AgTeO3", "space_group": "P2_1/m", "property": "point defect", "of": {"defect": "Te vacancy", "site": ["Te", "2e", 0.5171, 0.25, 0.6816]}, "method": {"name": "r²SCAN supercell at one k-point, searched from several starting structures in PBEsol, corrected for its size, and set against HSE06's band edges", "program": "VASP 6.6.1, with our DFT code for the band edges and the permittivity, our DFT code for the search for higher spins, and pydefect 0.10.1 for the correction", "known_error": "Seven anion vacancies' levels were 0.6 eV from measured ones on average; formation energies were 0.5 eV off for Schottky and Frenkel pairs, nearly all in halides, and a like calculation of neutral oxygen vacancies was 0.8 eV off."}, "notes": ["The remaining notes are on the crystal's structure and ground state.", "r²SCAN puts Cu's and Ag's filled d levels too high, so such a compound's gap is typically 0.8 to 1.5 eV too narrow, and can close."], "caution": "Some of these results are doubtful; see the notes after them.", "values": {"host_band_gap_eV": 2.69, "stable_charges": null, "transition_levels": [{"charges": "0/-1", "above_valence_band_eV": null, "below_conduction_band_eV": null}, {"charges": "-1/-2", "above_valence_band_eV": null, "below_conduction_band_eV": null}, {"charges": "-2/-3", "above_valence_band_eV": null, "below_conduction_band_eV": null}, {"charges": "-3/-4", "above_valence_band_eV": 2.62, "below_conduction_band_eV": 0.07}], "formation_energy_with_fermi_level_at_valence_band_top_eV": {"0": null, "-1": null, "-2": null, "-3": 7.63, "-4": 10.26}, "formation_energy_with_fermi_level_in_mid_gap_eV": null, "growth_for_these_energies": {"chemical_potentials_from_elements_at_0_K_eV": {"Te": -1.55}, "in_equilibrium_with": ["solid TeO₂ from the Materials Project", "solid Ag₁₃O₆Te (structure by analogy)"]}, "unpaired_electrons": {"0": null, "-1": null, "-2": null, "-3": 1, "-4": 0}}, "structure": {"cell": {"a": 5.484, "b": 7.414, "c": 6.94, "beta": 101.42}, "sites": [["Ag", "2a", 0, 0, 0], ["Ag", "2e", 0.4301, 0.25, 0.1775], ["Te", "2c", 0, 0, 0.5], ["Te", "2e", 0.5171, 0.25, 0.6816], ["O", "2e", 0.6614, 0.25, 0.9448], ["O", "2e", 0.9021, 0.25, 0.4367], ["O", "4f", 0.2271, 0.0108, 0.3253], ["O", "4f", 0.2626, 0.0639, 0.7224]], "relaxed_in": "r²SCAN", "starting_structure": "a calculated one from the Materials Project"}, "ground_state": {"method": "r²SCAN", "program": "our DFT code", "energy_above_hull_meV_per_atom": 0, "magnetic_order": "none"}, "notes_on_the_results": {"notes": ["Charges from +2 to −4 were calculated, in a supercell of 80 atoms whose images lie 10.9 Å apart. There, at one mean-value k-point, away from Γ, VASP relaxed 28 defect structures with PBEsol, and then, with r²SCAN, the best at each charge that the defect held. A relaxation stops, often at its first step in the second functional, once it is predicted to gain under 4 meV more in the first or 8 meV in the second, and that gain is counted. One that runs out of steps may have up to 50 meV left. The size correction (after Kumagai and Oba) uses a static permittivity taken as 9 to 36 by axis. In our DFT code's perturbation theory with r²SCAN a polar vibration is too near zero in frequency to fix the permittivity, and that vibration is taken as real and very soft.", "Aligned by the mean electrostatic potential, HSE06's valence-band top lies 0.77 eV below r²SCAN's, and its conduction-band bottom 0.25 eV above r²SCAN's, whose gap is 1.67 eV with the supercell's settings. These values leave out spin–orbit coupling, which narrows the ground state's gap by 0.02 eV. Unless it is said below, a deep level stays put while those edges move, so its depth changes by that edge's shift.", "It isn't clear whether one of its orbitals shifts with a band edge from r²SCAN to HSE06, which leaves its acceptor level (between 0.10 and 0.87 eV above the valence-band top) unsettled.", "At a charge of 0, with two unpaired electrons and 54% of the atoms' spin on one O and two Ag, one Ag atom nearby moves 3.5 Å, into the empty site, and then has 5 O at 2.13 to 2.51 Å. At a charge of −1, with three unpaired electrons and 69% of the atoms' spin on one O and three Ag, one Ag atom nearby moves 3.2 Å, into the empty site, and then has 4 O at 2.12 to 2.28 Å. At a charge of −2, with two unpaired electrons and 71% of the atoms' spin on one O and two Ag, one Ag atom nearby moves 2.7 Å towards the site, and then has 3 O at 2.09 to 2.24 Å. At a charge of −3, with one unpaired electron and 74% of the atoms' spin on one O and two Ag, one Ag atom nearby moves 2.6 Å towards the site, and then has 3 O at 2.08 to 2.29 Å. At a charge of −4, one Ag atom nearby moves 2.5 Å towards the site, and then has 3 O at 2.06 to 2.41 Å.", "By these energies the crystal can't form from O₂ at 1000 K and 1 bar (−1.10 eV for O), so the growth that needs the least of that gas is taken, whether or not it is the best.", "Where a closed shell's last filled and first empty orbitals lay close in energy and were at least partly localised, our DFT code relaxed it in r²SCAN both without spin and as a triplet. For the charge of 0, where they lay 0.22 eV apart, the triplet was then relaxed in VASP too, and there it lies 0.07 eV lower than the closed shell, and so takes its place. So the spin at 0 is unsure in r²SCAN. The same test on that triplet gave a quintet, which was then relaxed in VASP too, and there it lies 0.01 eV higher than the triplet. So the spin at 0 is unsure in r²SCAN. For the charge of −2, where they lay 0.56 eV apart, the triplet was then relaxed in VASP too, and there it lies 0.01 eV lower than the closed shell, and so takes its place. So the spin at −2 is unsure in r²SCAN. No state with opposed spins and no net moment was sought.", "For the charge of 0 the higher spin is passed over only for how its spread carriers are counted. With the true, wider gap the defect might hold them otherwise than in r²SCAN, and that spin might then be the lower. So the energy at a charge of 0 turns on that, and isn't settled. That leaves the list of stable charges, the formation energy in mid-gap and the levels (0/−1) and (−1/−2) unsettled.", "The following capture's numbers are only for information, and aren't settled, since the energy of one of its two charges isn't. At a charge of −2 the defect can capture a hole from the valence-band top, which frees 1.35 eV. The atoms then move, and give 0.63 eV to phonons, so the emission peaks at 0.72 eV. Of that relaxation, 0.21 eV is the correction for the cell's size, mostly for the ions' polarisation beyond it. The motion and its forces are only those within the cell. By the forces that set off that motion, the phonons' mean energy is 20 meV, and so the Huang–Rhys factor is 31. That makes the band 0.27 eV wide at half its height in the cold, and 0.44 eV at 300 K. The two states' parabolas cross 0.21 eV up, which is the classical barrier to capture without light. Any error in HSE06's gap passes into these energies. Stiff modes rule the phonons' mean energy, so the Huang–Rhys factor is a lower bound. In our tests in GaN, this method's emission peaks were 0.15 to 0.9 eV too low.", "At a charge of −4 at least one starting structure didn't settle, or rearranged the whole cell, and is left out. It didn't settle on every site, so a lower one may have been missed. The spin isn't settled, since with one unpaired electron the charge of −1 lies only about 0.03 eV higher than with three. That near the conduction-band bottom, and at so high a charge, (−3/−4) may not lie in the gap at all, given the error of the correction for the cell's size.", "This method gives each carrier all of its band edge's move from r²SCAN to HSE06, or none of it, though a carrier may really take a part. Carriers that several atoms near the defect share are given none, which may leave the calculated state too low at a charge of +2, +1, 0, −1 and −2. Carriers in a wide orbital are given all of it, which raises the calculated state by 1.5 eV at a charge of +2, and may be too much. So the energy at a charge of +2, +1, 0, −1 or −2 turns on that, and isn't settled. That leaves the list of stable charges, the formation energy in mid-gap and the levels (0/−1), (−1/−2) and (−2/−3) unsettled.", "These numbers aren't settled, and are only for information. The charges that came out stable are 0, −1, −2, −3 and −4. With the Fermi level at the valence-band top, the formation energy came out at 5.41 eV at a charge of +2, 4.38 eV at +1, 3.61 eV at 0, 4.48 eV at −1 and 5.83 eV at −2. Counted from the valence-band top, the runs put the level (0/−1) at 0.87 eV, the level (−1/−2) at 1.35 eV and the level (−2/−3) at 1.81 eV. In mid-gap the formation energy came out at 3.13 eV.", "With the Fermi level less than 0.15 eV below the conduction-band bottom its energy is below zero, so it would form until it had pushed the Fermi level back.", "The size correction reaches 2.7 eV, so the energy at a charge of −3 and −4 is less sure. The level (−3/−4) lies inside r²SCAN's own conduction band, and would leave the gap if it moved with that edge to HSE06's. Each charge's spin was chosen at a k-point that splits degenerate levels, and in PBEsol unless another came close there or a triplet was run as above, so a higher one may be the true one. At a charge of 0 and −1 it has in effect become Ag on Te's site beside a vacancy of Ag. No barrier to that change was calculated, so a plain vacancy may persist, with other levels. Only the nearest neighbours are listed, so longer bonds may be left out. HSE06 often makes so wide a gap too narrow, by a few tenths of an eV or, in the widest, by over 2 eV, so levels may lie further from one edge or both than is given, and one just inside the true gap may be missed. The edges' error also passes into the formation energies of charged states, and of those with a shallow or localised carrier.", "Another form of this crystal is 3 meV per atom lower, so this one may be unstable to a distortion that this supercell can't hold."]}, "run_times": {"this_property": ["Our DFT code, r²SCAN single point (20 atoms, 36 k-points): 17 s on 4 vCPUs (AMD EPYC).", "Our DFT code, HSE06 single point with band energies (20 atoms, 45 k-points, bands at 1 k-point): 1.9 min on 16 vCPUs (AMD EPYC).", "Our DFT code, r²SCAN single point with band energies (20 atoms, 72 k-points, bands at 4 k-points): 20 s on 4 vCPUs (AMD EPYC).", "Our DFT code, r²SCAN DFPT Γ-point phonons, permittivity and Born charges with their ground state (20 atoms, 60 k-points, further k-points of its own for the field's response): 1.9 min on 16 vCPUs (AMD EPYC).", "Our DFT code, r²SCAN DFPT Γ-point phonons with their ground state (20 atoms, 224 k-points): 2.6 min on 16 vCPUs (AMD EPYC).", "pydefect, finite-size charge corrections, 34 runs: 2 to 4 s each on 4 vCPUs, summing to 83 s.", "Our DFT code, r²SCAN relaxation of a supercell's atoms, to compare its spins, 6 runs (79 atoms, 1 k-point): from 3.4 min (6 steps) to 30 min (spin-polarised, 13 steps) on 4 vCPUs (Intel Xeon), summing to 73 min.", "Its runs, timed or not, include those on the perfect crystal, and any on an element, but not those behind its hull of competing phases."]}}